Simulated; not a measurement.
{"material": "amorphous In₇₈Ga₁₃Hf₉ oxide", "nominal_atomic_percent": {"Ga": 5.11, "Hf": 3.54, "In": 30.65, "O": 60.71}, "how_its_cells_were_made": "The learned potential PET-MAD-S 1.6 cooled 6 melts of about 100 atoms (starting temperature 3000 to 3400 K) at 66 to 680 K/ps, with its pressure corrected to DFT's, to 45% of their starting temperature, and then to 300 K in a few ps. VASP, in r²SCAN+rVV10 without spin, then relaxed each glass's atoms and volume at 0 K. Springs kept the hot anions from pairing. So fast a quench leaves more disorder than a real glass has, and the composition may really crystallise or unmix.", "cells": 6, "density": {"method": "The volume that VASP's r²SCAN+rVV10 gave after the learned potential's quench.", "known_error": "It was 4% from the measured density (root mean square) in 45 oxide glasses and dense films.", "g_per_cm3": 6.97}, "thermal_conductivity": {"method": "Calculated by the harmonic theory of Allen and Feldman, in r²SCAN+rVV10 without spin, by our plane-wave PAW DFT code. That relaxed each cell's atoms again at its volume, to 0.003 eV/Å, and found its force constants by perturbation theory, at 500 eV and Γ. They were interpolated to 4×4×4 wavevectors, with the long-ranged forces of the Born charges. A mode's diffusivity sums its couplings to the others by the heat flux, and we gave that sum's delta function a Gaussian's standard deviation of 1 meV, which is four spacings of the lower half of the modes. The modes have Bose–Einstein statistics, and the structure is frozen at every temperature. Anharmonicity, the long free paths of sound waves, any electrons' heat and a film's interfaces are left out.", "known_error": "It usually reads low, and it failed its check on films. For about 55 bulk oxide glasses at room temperature, it gave a median 0.8 of the measured value, and 0.65 to 1.1 for eight in ten. About a quarter of those were measured as diffusivities, which we multiplied by our own heat capacities. For 19 oxide and nitride films the median was 0.8 too, but that range was 0.5 to 1.6, and it predicted the changes between one laboratory's films no better than assuming none. In–Zn and In–Ga–Zn oxides read 0.45 to 0.75, and no oxide of Hf or Zr could be checked. Other temperatures are nearly unchecked, and the cold values can be much lower still, as Si₃N₄'s was at 100 K.", "numerical_tests": "In tests on three to fourteen oxide cells each, other k-points, a higher cutoff or HSE06 moved the value at 300 K by under 2%. Twice the atoms moved Al₂O₃'s by 2%, and SiO₂'s by −1 ± 8%. VASP's force constants, with our own sum, agreed within 3% in two cells.", "at_300_k_w_per_m_k": 0.786, "its_standard_error_over_the_cells": 0.009, "by_cell_at_300_k_w_per_m_k": {"1": 0.819, "2": 0.765, "3": 0.802, "4": 0.777, "5": 0.794, "6": 0.761}, "thermal_diffusivity_at_300_k_mm2_per_s": 0.314, "by_temperature_w_per_m_k": {"100 K": 0.432, "150 K": 0.572, "200 K": 0.671, "250 K": 0.739, "300 K": 0.786, "400 K": 0.843, "500 K": 0.874, "600 K": 0.891}}, "minimum_thermal_conductivity": {"method": "Cahill and Pohl's formula, for comparison, with the speeds of sound from Voigt's averages of VASP's r²SCAN+rVV10 elastic constants. For those a learned potential proposed how the ions follow a strain.", "known_error": "For about 75 oxides and nitrides, the value at 300 K was a median 1.0 times the measured one, and 0.7 to 1.6 for eight in ten. Such cells' Young's moduli average about a fifth under the measured ones, so the speeds are probably a tenth low.", "longitudinal_and_transverse_speeds_km_per_s": [5.0, 2.53], "at_300_k_w_per_m_k": 0.91, "at_high_temperature_w_per_m_k": 1.0}, "thermodynamics": {"method": "Our harmonic sums over the same r²SCAN+rVV10 modes of our DFT code, at constant volume.", "known_error": "They weren't checked against measurements. They leave out anharmonicity, expansion, the glass transition and the configurational entropy.", "heat_capacity_j_per_g_k": {"100 K": 0.161, "150 K": 0.234, "200 K": 0.29, "250 K": 0.33, "300 K": 0.359, "400 K": 0.394, "500 K": 0.414, "600 K": 0.426}, "vibrational_entropy_at_300_k_j_per_k_and_mole_of_atoms": 21.9, "zero_point_energy_mev_per_atom": 61.8}, "vibrations": {"method": "Our sums over the same harmonic r²SCAN+rVV10 modes and Allen–Feldman diffusivities of our DFT code, with the cells pooled. A participation ratio is 1 where all atoms share a mode's energy equally.", "known_error": "They weren't checked against measurements. In four cells of various glasses, VASP's wavenumbers agreed within about 5 cm⁻¹ (root mean square). So small a cell describes the lowest band poorly, and overstates a localised mode's participation ratio.", "columns": ["per cent of the modes", "their mean diffusivity in mm²/s", "per cent of the conductivity at 300 K", "their mean participation ratio at Γ", "per cent of the infrared intensity at Γ, by the Born charges of every cell"], "by_wavenumber_per_cm": {"0 to 50": [1.9, 0.838, 6.5, 0.21, 0.2], "50 to 100": [9.5, 0.449, 16.9, 0.26, 1.2], "100 to 150": [11.9, 0.398, 18.6, 0.31, 2.5], "150 to 200": [10.1, 0.355, 13.6, 0.36, 4.5], "200 to 250": [8.7, 0.258, 8.2, 0.36, 5.6], "250 to 300": [7.0, 0.189, 4.6, 0.32, 8.3], "300 to 350": [6.7, 0.216, 4.8, 0.28, 12.1], "350 to 400": [6.8, 0.276, 5.8, 0.28, 17.3], "400 to 450": [6.6, 0.312, 6.0, 0.28, 16.8], "450 to 500": [6.8, 0.281, 5.1, 0.28, 11.2], "500 to 550": [6.2, 0.248, 3.7, 0.26, 7.4], "550 to 600": [6.1, 0.233, 3.2, 0.23, 4.7], "600 to 650": [5.2, 0.172, 1.8, 0.19, 3.7], "650 to 700": [4.0, 0.117, 0.9, 0.11, 2.9], "700 to 750": [1.9, 0.052, 0.2, 0.05, 1.1], "750 to 800": [0.5, 0.012, 0.0, 0.02, 0.4], "800 to 850": [0.1, 0.005, 0.0, 0.02, 0.1]}}, "dielectric_response": {"method": "Perturbation theory in r²SCAN+rVV10 by our DFT code, on a shifted 2×2×2 mesh, with the ions' part from the harmonic modes at Γ. One soft mode can dominate that part in a cell, so these are medians over every cell.", "known_error": "These weren't themselves checked against measurements. In 356 oxide cells both constants were a median 2% above those of a method in VASP, whose static constant erred by about 25% against measured oxides. That one was 1.6 to 1.8 times too high for five of nine films with much La or Zr, and only 0.4 to 0.6 of the four highest measured constants, those of Nb₂O₅, SrTa₂O₆, LaLuO₃ and a bismuth borate.", "electronic_dielectric_constant": 4.33, "static_dielectric_constant": 15.6, "mean_born_charges_e": {"Ga": 2.94, "Hf": 4.84, "In": 3.29, "O": -2.19}}, "notes_on_the_results": {"remarks": ["2 of the 6 melts showed Bragg peaks at first, and ended amorphous only when cooled again, faster."]}, "run_times": ["r²SCAN+rVV10 relaxation, perturbation theory with a field and Allen–Feldman sums in our DFT code, 6 runs (99 to 102 atoms): 609 to 819 s each on 16 vCPUs (AMD EPYC)."]}